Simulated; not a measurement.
{"formula": "Ag2(NH3)4SO4", "space_group": "P-42_1c", "property": "Bader charges", "method": {"name": "r²SCAN+rVV10, with Bader's analysis of the density", "program": "our DFT code", "known_error": "In our tests on over 100 crystals, our DFT code's and VASP's mean charges of an element differed by 0.01 e in the median, and by about 0.3 e at most, in perchlorates, where our DFT code's match a calculation with all the electrons."}, "notes": ["A Bader charge is not an oxidation state: in a salt it's usually smaller, and in an alloy it also counts how the atoms share the space.", "Our own script averages the atoms' charges, and gives any maximum of the density on a bond between two like atoms of a non-metal or metalloid to those atoms.", "The remaining notes are on the crystal's structure and ground state.", "r²SCAN+rVV10 puts Cu's and Ag's filled d levels too high, so such a compound's gap is typically 0.6 to 1.1 eV too narrow, and can close."], "values": {"mean_charges_e": {"Ag": 0.49, "O": -1.43, "N": -1.2, "H": 0.46, "S": 4.06}, "mean_basin_volumes_Å3": {"Ag": 25.3, "O": 16.1, "N": 15.9, "H": 2.9, "S": 3.7}}, "structure": {"cell": {"a": 8.359, "c": 6.253}, "sites": [["Ag", "4d", 0, 0.5, 0.0097], ["O", "8e", 0.0595, 0.1327, 0.1361], ["N", "8e", 0.1129, 0.7256, 0.4924], ["H", "8e", 0.0659, 0.7869, 0.3653], ["H", "8e", 0.1021, 0.7952, 0.626], ["H", "8e", 0.2322, 0.7072, 0.4645], ["S", "2a", 0, 0, 0]], "relaxed_in": "r²SCAN+rVV10", "starting_structure": "a measured one from the Crystallography Open Database"}, "ground_state": {"method": "r²SCAN+rVV10", "program": "our DFT code", "energy_above_hull_meV_per_atom": 43, "magnetic_order": "none"}, "run_times": {"this_property": ["Our DFT code, r²SCAN+rVV10 single point with Bader charges (46 atoms, 96 k-points): 27 s on 16 vCPUs (AMD EPYC)."]}}